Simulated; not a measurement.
{"formula": "Nb6FeSn", "space_group": "Pm-3", "property": "orbital make-up of the electronic states", "method": {"name": "r²SCAN, with Löwdin's projections of the states", "program": "our DFT code", "known_error": "In our tests on 61 crystals, our DFT code and VASP agreed within 0.05 eV on a centre and 1 point on a share nine times in ten, but another choice of orbitals often changes a share by 10 to 60% of itself, and typically moves a centre by 0.1 eV, or by 0.3 for an early metal's d and 0.7 for a metal's p."}, "notes": ["Our DFT code projects the states on free atoms' orbitals, made orthogonal by Löwdin's method, and our own script averages over energy, so counts and shares are approximate.", "A shell's centre is the mean energy of the middle 80% of its filled states, over all its element's atoms, and its marks are the means around their 10% and 90% points. Its count includes its share of the bonds, so a formally empty shell has one too.", "Energies are from the Fermi level, and states are counted down to −12 eV, or −17 for Nb 4d, Sn 5s and Sn 5p. A shell may have gaps between its marks, so its centre is a mean and needn't be a level. Weight in a distant band can pull a mark far out, and the centre too.", "Densities of states are of both spins, and are converged to about 5%, except beside narrow peaks and in dips. Those at the Fermi level are averaged over about 0.1 eV, so beside a steep edge they take in its tail.", "The rest of the states lies in shells that aren't named, such as most elements' outer s, or in no orbital, as between the atoms. Most metals' empty p shells aren't projected on, so their neighbours' counts and shares take in part of that weight.", "These states are calculated without spin–orbit coupling, which would split Sn 5p.", "The remaining notes are on the crystal's structure and ground state.", "r²SCAN puts the magnetic metals Cr, Fe and Co too low in energy beside many of their compounds, so one that has been made can seem unstable, most of all where that element is among its competing phases.", "r²SCAN can give a metal moments that are too large, or that the real one lacks, and can choose the wrong order."], "values": {"filled_shells": {"Nb 4d": {"electrons_per_atom": 4.3, "centre_eV": -1.96, "lower_mark_eV": -4.0, "upper_mark_eV": -0.5}, "Fe 3d": {"electrons_per_atom": 6.5, "centre_eV": -2.64, "lower_mark_eV": -3.8, "upper_mark_eV": -0.7}, "Sn 5s": {"electrons_per_atom": 1.2, "centre_eV": -8.64, "lower_mark_eV": -9.1, "upper_mark_eV": -5.4}, "Sn 5p": {"electrons_per_atom": 2.8, "centre_eV": -3.45, "lower_mark_eV": -4.9, "upper_mark_eV": -1.3}}, "states_at_the_fermi_level_per_eV_per_atom": 0.96, "mean_states_per_eV_per_atom_in_ranges_from_the_fermi_level": {"−1.5 to 0 eV": 1.08, "−0.3 to 0 eV": 0.89, "0 to 0.3 eV": 1.08, "0 to 1.5 eV": 0.76}, "shares_at_the_fermi_level_percent": {"Nb 4d": 80, "Fe 3d": 7, "Sn 5p": 3, "the rest": 10}, "states_at_the_fermi_level_per_eV_per_atom_of_its_element": {"Nb 4d": 1.03, "Fe 3d": 0.53, "Sn 5s": 0.033, "Sn 5p": 0.22}}, "structure": {"cell": {"a": 5.21}, "sites": [["Nb", "6f", 0.2396, 0, 0.5], ["Fe", "1a", 0, 0, 0], ["Sn", "1b", 0.5, 0.5, 0.5]], "relaxed_in": "r²SCAN", "starting_structure": "a calculated one from the Alexandria database"}, "ground_state": {"method": "r²SCAN", "program": "our DFT code", "energy_above_hull_meV_per_atom": 50, "magnetic_order": "antiferromagnetic"}, "notes_on_the_results": {"notes": ["Within 1.5 eV of the Fermi level the density of states, per eV and atom and averaged over about 0.1 eV, is highest (1.29) at −0.80 eV. It stays above half of that from −2.83 to +0.53 eV, which reaches beyond those 1.5 eV. Within 1.5 eV of the Fermi level it is lowest (0.54) at +0.95 eV."]}, "run_times": {"this_property": ["Our DFT code, r²SCAN single point with density of states (16 atoms, 175 k-points, 1,053-point k-mesh for the density of states, spin-polarised): 56 s on 16 vCPUs (AMD EPYC)."]}}